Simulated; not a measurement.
{"formula": "Sb2SeBr", "space_group": "R-3m", "property": "effective masses", "method": {"name": "r²SCAN+rVV10 without spin–orbit coupling or phonons, as the bare bands' conductivity masses, averaged over each edge's carriers at 300 K", "program": "The DFT code and BoltzTraP2 26.3.1", "known_error": "In our tests on two lead chalcogenides, of whose gaps spin–orbit coupling takes much, masses without it were about four times the measured ones or more."}, "notes": ["A carrier's mass is the harmonic mean over directions.", "The distance to the next band is the least at one k-point, among the states within 0.1 eV of the edge.", "A density-of-states mass gives the effective density of states at 300 K, and can lie under the conductivity mass where a band isn't parabolic.", "Spin–orbit coupling splits a degenerate valence top, and can make the holes' density-of-states mass lighter.", "Values are capped at 50 mₑ. A heavier mass is only rough, and the interpolation's noise can make it far too light.", "Coordinates of k are in the reciprocal axes of the conventional cell.", "The remaining notes are on the crystal's structure and ground state.", "With spin–orbit coupling a gap in r²SCAN+rVV10 is usually too narrow, so it needn't be nearer the real one than the gap without."], "caution": "Some of these results are doubtful; see the notes after them.", "values": {"electron_mass_mₑ": 0.25, "electron_masses_by_direction_mₑ": {"in the ab plane": 0.2, "along c": 0.6}, "electron_density_of_states_mass_mₑ": 0.22, "effective_density_of_conduction_states_at_300_K_per_cm3": 2.6e+18, "conduction_bottom_at": "zone-boundary point k = (0, 0, 1.5)", "distance_to_the_next_conduction_band_eV": 0.41, "hole_mass_mₑ": 0.4, "hole_masses_by_direction_mₑ": {"in the ab plane": 0.27, "along c": "over 50"}, "hole_density_of_states_mass_mₑ": 1.2, "effective_density_of_valence_states_at_300_K_per_cm3": 3.2e+19, "valence_top_at": "zone-boundary point k = (0, 0, 1.5)", "distance_to_the_next_valence_band_eV": 0.0}, "structure": {"cell": {"a": 4.064, "c": 52.358}, "sites": [["Sb", "6c", 0, 0, 0.0562], ["Sb", "6c", 0, 0, 0.1821], ["Se", "6c", 0, 0, 0.3058], ["Br", "6c", 0, 0, 0.4256]], "relaxed_in": "r²SCAN+rVV10", "starting_structure": "a calculated one, made by putting other elements into a structure from the Materials Project or the Crystallography Open Database and relaxing it with the learned potential PET-OMat"}, "ground_state": {"method": "r²SCAN+rVV10", "program": "dft", "energy_above_hull_meV_per_atom": 53, "magnetic_order": "none"}, "notes_on_the_results": {"notes": ["Spin–orbit coupling, which is left out, takes much of HSE06's gap, so the real masses may be far from these, and even several times lighter.", "Holes, whose edge lies at the zone-boundary point k = (0, 0, 1.5): 0.27 mₑ in the ab plane and 60 along c, with a harmonic mean of 0.40. Their density-of-states mass, with all bands and valleys, is 1.17 mₑ. Two bands meet at the edge, to within 5 meV.", "With spin–orbit coupling HSE06 leaves little or no gap, so the real crystal may be a semimetal without these band edges.", "The remaining notes are on the crystal's structure and ground state.", "In r²SCAN+rVV10, a gap as narrow as this crystal's is often half the real one, or less."]}, "run_times": {"this_property": ["r²SCAN+rVV10 single point with band energies, 2 runs (8 atoms, 121 k-points): 9 s (bands at 1 k-point) and 14 s (bands at 28 k-points) on 4 vCPUs (Intel Xeon).", "r²SCAN+rVV10 single point with band energies, 5 runs (8 atoms, 121 k-points): from 9 s (bands at 132 k-points) to 24 s (bands at 320 k-points) on 16 vCPUs (Intel Xeon), summing to 82 s.", "BoltzTraP2, band interpolation and Boltzmann transport (8 atoms, 5 bands, 482 irreducible k-points): 9 s on 4 vCPUs (AMD EPYC).", "Together these used 24 vCPU-minutes."]}}